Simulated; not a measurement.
{"formula": "LaAgOS", "space_group": "P4/nmm", "property": "dielectric response", "method": {"name": "r²SCAN perturbation theory, at 0 K", "program": "dft", "known_error": "In our tests against measurements, in r²SCAN, electronic permittivities over 5, in transition metals' compounds, were typically 16% too high (12 crystals), and static ones from 20 to 40 were 16% off (20, mostly measured at room temperature)."}, "notes": ["The indices and the reflectance, at normal incidence, hold well below the gap and above the vibrations, and the polarisability is by Clausius and Mossotti's relation. A single permittivity is a mean over directions, and the single index and the reflectance follow from the mean electronic permittivity. The principal indices are listed lowest first, and the birefringence is their spread.", "Tensors have x along a and y in the plane of a and b, and a Born tensor is that of the atom at its site's listed position, with a row for each direction of the field.", "The listed frequencies are harmonic, at Γ and transverse, with each degenerate set given once. Stability away from Γ wasn't calculated.", "The remaining notes are on the crystal's structure and ground state.", "r²SCAN puts Cu's and Ag's filled d levels too high, so such a compound's gap is typically 0.6 to 1.1 eV too narrow, and can close."], "structure": {"origin_choice": 2, "cell": {"a": 4.069, "c": 9.099}, "sites": [["Ag", "2a", 0.75, 0.25, 0], ["La", "2c", 0.25, 0.25, 0.3646], ["O", "2b", 0.75, 0.25, 0.5], ["S", "2c", 0.25, 0.25, 0.8081]], "relaxed_in": "r²SCAN", "starting_structure": "a measured one from the Crystallography Open Database"}, "values": {"static_permittivity": 26.4, "electronic_permittivity": 6.25, "ionic_permittivity": 20.2, "refractive_index": 2.5, "principal_refractive_indices": [2.446, 2.525, 2.525], "birefringence": 0.079, "reflectance_below_the_gap": 0.184, "electronic_polarisability_Å3_per_formula_unit": 11.4, "static_permittivity_tensor": [[31.7, 0, 0], [0, 31.7, 0], [0, 0, 15.7]], "electronic_permittivity_tensor": [[6.38, 0, 0], [0, 6.38, 0], [0, 0, 5.98]], "born_charges_e": [{"site": "Ag", "mean": 1.02, "tensor": [[1.14, 0, 0], [0, 1.14, 0], [0, 0, 0.79]]}, {"site": "La", "mean": 4.59, "tensor": [[4.62, 0, 0], [0, 4.62, 0], [0, 0, 4.55]]}, {"site": "O", "mean": -3.19, "tensor": [[-3.14, 0, 0], [0, -3.14, 0], [0, 0, -3.29]]}, {"site": "S", "mean": -2.43, "tensor": [[-2.62, 0, 0], [0, -2.62, 0], [0, 0, -2.04]]}], "infrared_active_frequencies_cm-1": [35, 88, 110, 183, 299, 461], "permittivity_that_each_adds": [2.02, 0.44, 11.6, 2.19, 3.24, 0.62], "other_optical_frequencies_cm-1": [55, 106, 117, 179, 188, 262, 306, 432], "highest_polar_longitudinal_frequency_cm-1": 539}, "ground_state": {"method": "r²SCAN", "program": "dft", "energy_above_hull_meV_per_atom": 0, "magnetic_order": "none"}, "notes_on_the_results": {"notes": ["Of the 20.2 that the ions add to the mean permittivity, 11.6 comes from the vibration at 110 cm⁻¹ (kinetic energy 86% S and 13% La), 3.24 from that at 299 cm⁻¹ (91% O) and 2.19 from that at 183 cm⁻¹ (80% S and 12% Ag). The lowest vibration that adds 0.1 or more is at 35 cm⁻¹ (62% Ag and 32% La), and adds 2.02. The polar vibrations' mean frequency, weighted by what each adds and taken over inverse squares, is 85 cm⁻¹.", "The lowest optical vibration's kinetic energy is 62% Ag and 32% La, and the highest one's 88% O.", "The structure's symmetry forbids piezoelectricity."]}, "run_times": {"this_property": ["r²SCAN DFPT Γ-point phonons, permittivity and Born charges with their ground state (8 atoms, 100 k-points, 400-point k-mesh for the field's response in a reduced basis): 48 s on 16 vCPUs (AMD EPYC)."]}}